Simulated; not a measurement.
{"formula": "LiTiSn(PO4)3", "space_group": "R3c", "property": "Mössbauer parameters", "of": {"nucleus": "119Sn"}, "method": {"name": "r²SCAN", "program": "dft", "known_error": "In our tests its isomer shifts missed 27 measured ones by 0.12 mm/s on average, and its splittings were typically a quarter off, and too large for tin(II)."}, "notes": ["The parameters are for atoms at rest. Velocities are for the γ ray of 23.87 keV. The splitting has the sign of eQVzz, for the excited level's tabulated quadrupole moment Q of −132 mb (Stone, IAEA, INDC(NDS)-0833, 2021).", "The isomer shift is against CaSnO₃ or SnO₂, from the density at the nucleus by a straight line that is fitted to the measured shifts of 27 sites. How well it ranks similar crystals hasn't been tested.", "Spin–orbit coupling is left out, which can move the gradients at and beside Sn. In our tests it moved some heavy elements' by next to nothing, and Bi's in Bi₂Se₃ by over half.", "The remaining notes are on the crystal's structure and ground state.", "In a wide-gap oxide of Ti, V, Nb, Ta, Mo or W, the gap in r²SCAN is typically 0 to 15% below the measured edge of absorption, by our tests."], "structure": {"cell": {"a": 8.62, "c": 21.087}, "sites": [["Li", "6a", 0, 0, 0.0039], ["Ti", "6a", 0, 0, 0.1404], ["Sn", "6a", 0, 0, 0.3567], ["P", "18b", 0.0051, 0.2956, 0.2477], ["O", "18b", 0.0056, 0.1896, 0.189], ["O", "18b", 0.0173, 0.1889, 0.9185], ["O", "18b", 0.1336, 0.4701, 0.975], ["O", "18b", 0.1734, 0.4816, 0.2445]], "relaxed_in": "r²SCAN", "starting_structure": "a calculated one from the Materials Project"}, "values": {"sites": {"Sn": {"isomer_shift_mm_per_s": -0.36, "quadrupole_splitting_mm_per_s": -0.09, "Vzz_1e21_V_per_m2": 1.11, "asymmetry": 0, "Vzz_axis": "along c"}}}, "ground_state": {"method": "r²SCAN", "program": "dft", "energy_above_hull_meV_per_atom": 7, "magnetic_order": "none"}, "notes_on_the_results": {"notes": ["By Löwdin's projections, Sn's valence shell holds 0.72 s and 1.39 p electrons, of which the p orbital along the axis of Vzz holds 0.46 electrons, and the two across it 0.46 each on average. These counts move charge from anions to cations, so they compare only between sites with like neighbours, and to about 0.03 electron. In our tests an imbalance of under 0.2 electron followed the gradient poorly. In a few test crystals an s electron was worth about +3.6 mm/s of shift, and a p electron −0.4."]}, "run_times": {"this_property": ["r²SCAN single point with electric field gradients (36 atoms, 108 k-points): 17 s on 16 vCPUs (Intel Xeon).", "r²SCAN single point (36 atoms, 108 k-points): 44 s on 16 vCPUs (Intel Xeon).", "Together these used 16 vCPU-minutes."]}}